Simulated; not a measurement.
{"formula": "SnO", "space_group": "Pca2_1", "property": "Seebeck coefficient against doping and temperature", "of": {"carriers": "holes"}, "method": {"name": "Boltzmann equation at a constant relaxation time, on r²SCAN's bands with spin–orbit coupling and without rVV10", "program": "The DFT code and BoltzTraP2 26.3.1", "known_error": "In our only tests with gaps over 1 eV in r²SCAN, on three oxides and TiCoSb, whose gaps reach 2.2 eV, it fell short of all 14 measured coefficients, typically by a third."}, "notes": ["Each mass is that of one parabolic band with as many holes and the same conductivity or Seebeck coefficient.", "The values without an axis are for grains of all orientations side by side.", "While one sign of carrier conducts, the coefficient depends on how the relaxation time changes with energy, and not on its length. The second set of values has scattering in proportion to the density of states, which in doped crystals missed measurements by more, nearly always falling short, and sometimes had the wrong sign.", "The highest power factor is sought among the dopings of 10¹⁷ to 10²¹ per cm³ that give the coefficient the carriers' own sign, and leave the Fermi level within 0.5 eV of the gap.", "Doping only moves the Fermi level in the static crystal's bands, which is crude at 10²¹ per cm³. Phonon drag and polarons are left out, and whether the crystal can be so doped or so heated isn't calculated.", "The remaining notes are on the crystal's structure and ground state.", "The gap in r²SCAN+rVV10 is typically 20 to 30% too narrow, by our tests."], "caution": "The crystal's structure or ground state is in some doubt; see the notes after the results.", "structure": {"cell": {"a": 5.343, "b": 5.617, "c": 5.07}, "sites": [["Sn", "4a", 0.0211, 0.2296, 0], ["O", "4a", 0.1267, 0.1008, 0.3729]], "relaxed_in": "r²SCAN+rVV10", "starting_structure": "a calculated one from the Alexandria database"}, "values": {"net_doping_per_cm3": [1e+18, 1e+19, 1e+20, 1e+21], "seebeck_coefficient_microvolt_per_K": {"300 K": [542, 346, 164, 42], "600 K": [632, 434, 241, 80], "900 K": [682, 484, 288, 112]}, "seebeck_coefficient_with_scattering_by_density_of_states_microvolt_per_K": {"300 K": [476, 283, 123, 29], "600 K": [587, 390, 204, 57], "900 K": [642, 444, 251, 79]}, "seebeck_coefficient_by_axis_microvolt_per_K": {"a": {"300 K": [519, 323, 143, 46], "600 K": [616, 419, 229, 85], "900 K": [675, 477, 284, 118]}, "b": {"300 K": [549, 353, 170, 39], "600 K": [636, 438, 243, 75], "900 K": [680, 482, 286, 104]}, "c": {"300 K": [547, 351, 170, 44], "600 K": [639, 441, 247, 85], "900 K": [690, 492, 297, 123]}}, "conductivity_over_relaxation_time_1e18_per_ohm_m_s": {"300 K": [0.029, 0.29, 2.8, 25], "600 K": [0.027, 0.27, 2.6, 25], "900 K": [0.026, 0.26, 2.6, 24]}, "conductivity_over_relaxation_time_by_axis_1e18_per_ohm_m_s": {"a": {"300 K": [0.021, 0.21, 1.8, 13], "600 K": [0.016, 0.16, 1.5, 14], "900 K": [0.015, 0.15, 1.5, 14]}, "b": {"300 K": [0.046, 0.46, 4.5, 42], "600 K": [0.045, 0.45, 4.4, 41], "900 K": [0.043, 0.43, 4.3, 40]}, "c": {"300 K": [0.021, 0.2, 2.0, 20], "600 K": [0.02, 0.2, 2.0, 20], "900 K": [0.02, 0.2, 2.0, 20]}}, "undoped_seebeck_coefficient_microvolt_per_K": {"900 K": -343}, "undoped_seebeck_coefficient_with_scattering_by_density_of_states_microvolt_per_K": {"900 K": -378}, "undoped_seebeck_coefficient_by_axis_microvolt_per_K": {"a": {"900 K": -547}, "b": {"900 K": -29}, "c": {"900 K": -572}}, "undoped_conductivity_over_relaxation_time_1e18_per_ohm_m_s": {"900 K": 9.2e-05}, "undoped_conductivity_over_relaxation_time_by_axis_1e18_per_ohm_m_s": {"a": {"900 K": 6.8e-05}, "b": {"900 K": 0.00011}, "c": {"900 K": 9.5e-05}}, "undoped_carriers_of_each_sign_per_cm3": {"900 K": 1300000000000000.0}, "fermi_level_below_the_valence_band_top_eV": {"300 K": [-0.09, -0.03, 0.04, 0.24], "600 K": [-0.25, -0.13, 0.0, 0.23], "900 K": [-0.42, -0.24, -0.05, 0.22]}, "conductivity_mass_in_electron_masses": {"300 K": [0.96, 0.97, 1.0, 1.1], "600 K": [1.0, 1.0, 1.1, 1.1], "900 K": [1.1, 1.1, 1.1, 1.2]}, "seebeck_mass_in_electron_masses": {"300 K": [1.5, 1.5, 1.5, 1.4], "600 K": [1.5, 1.5, 1.5, 1.4], "900 K": [1.4, 1.4, 1.4, 1.4]}, "highest_power_factor_over_relaxation_time_1e10_W_per_m_K2_s": {"300 K": 7.6, "600 K": 19, "900 K": 32}, "doping_at_that_power_factor_per_cm3": {"300 K": 1e+20, "600 K": 3e+20, "900 K": 6e+20}, "seebeck_coefficient_at_that_power_factor_microvolt_per_K": {"300 K": 143, "600 K": 147, "900 K": 148}, "gap_of_these_bands_eV": 1.86}, "ground_state": {"method": "r²SCAN+rVV10", "program": "dft", "energy_above_hull_meV_per_atom": 59, "magnetic_order": "none"}, "notes_on_the_results": {"notes": ["The bands have a gap of 1.86 eV, against a gap of 1.91 eV without spin–orbit coupling.", "Within 0.3 eV of their top, the valence bands have maxima at a point near k = (0.17, 0, 0) (2 valleys). Here k is in the reciprocal axes of the conventional cell. Valleys with a barrier of under 15 meV between them count as one. Where two bands cross, the interpolation can make the crossing look like a valley.", "The sums count the calculated bands' states within 1.2 eV of the band edges, with BoltzTraP2's limit on the Fermi function's argument (fd._FD_XMAX) set to 60. For the second set, our script finds the mean squared velocity at each energy in bins of 0.005 meV, on up to eight randomly shifted k-meshes.", "BoltzTraP2 interpolated the bands from 395 k-points that symmetry leaves distinct, and misses further points near the edges by about 3 meV. As a check, the sums were repeated with those further points in the interpolation, with other random shifts. That changes the given tables of Seebeck coefficients and conductivities by 2% or less, with a coefficient's size taken as at least 86 μV/K and at most 500.", "The undoped values hang on the gap, and the coefficient above all on the assumption that electrons and holes have the same relaxation time. At 900 K they hold only for a perfect crystal, since a real one's defects can outnumber so few carriers. At 300 and 600 K so few carriers cross the gap that they aren't given.", "The remaining notes are on the crystal's structure and ground state.", "Another structure of this formula, a measured one (COD 1100021) in space group P4/nmm, lies 20 meV per atom below the crystal."]}, "run_times": {"this_property": ["r²SCAN single point, 2 runs (8 atoms): 7 s (54 k-points) and 14 s (250 k-points) on 4 vCPUs (AMD EPYC).", "r²SCAN single point with band energies, 4 runs (8 atoms, 54 k-points): from 6 s (bands at 10 k-points) to 19 s (bands at 96 k-points) on 4 vCPUs (AMD EPYC), summing to 48 s.", "r²SCAN+SOC single point with band energies, 3 runs (8 atoms, 54 k-points): from 15 s (bands at 54 k-points) to 24 s (bands at 191 k-points) on 16 vCPUs (Intel Xeon), summing to 61 s.", "BoltzTraP2, band interpolation and Boltzmann transport, 2 runs (8 atoms, 14 bands): 16 s (435 irreducible k-points) and 24 s (395 irreducible k-points) on 4 vCPUs (AMD EPYC).", "BoltzTraP2, band interpolation and search for valleys (8 atoms, 14 bands, 395 irreducible k-points): 3 s on 4 vCPUs (AMD EPYC).", "Together these used 24 vCPU-minutes."]}}